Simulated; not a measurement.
{"formula": "LaAgMo2O8", "space_group": "P-3m1", "property": "effective masses", "method": {"name": "r²SCAN without spin–orbit coupling or phonons, as the bare bands' conductivity masses, averaged over each edge's carriers at 300 K", "program": "The DFT code and BoltzTraP2 26.3.1"}, "notes": ["A carrier's mass is the harmonic mean over directions.", "The distance to the next band is the least at one k-point, among the states within 0.1 eV of the edge.", "Values are capped at 50 mₑ. A heavier mass is only rough, and the interpolation's noise can make it far too light.", "Coordinates of k are in the reciprocal axes of the conventional cell.", "The remaining notes are on the crystal's structure and ground state.", "r²SCAN puts Cu's and Ag's filled d levels too high, so such a compound's gap is typically 0.8 to 1.5 eV too narrow, and can close."], "caution": "Some of these results are doubtful; see the notes after them.", "structure": {"cell": {"a": 6.081, "c": 6.718}, "sites": [["Ag", "1a", 0, 0, 0], ["La", "1b", 0, 0, 0.5], ["Mo", "2d", "1/3", "2/3", 0.179], ["O", "2d", "1/3", "2/3", 0.9245], ["O", "6i", 0.1724, 0.8276, 0.2655]], "relaxed_in": "r²SCAN", "starting_structure": "a calculated one from the Alexandria database"}, "values": {"electron_mass_mₑ": 4.5, "electron_masses_by_direction_mₑ": {"in the ab plane": 4.0, "along c": 6.3}, "electron_density_of_states_mass_mₑ": 16, "effective_density_of_conduction_states_at_300_K_per_cm3": 1.6e+21, "conduction_bottom_at": "near k = (0, 0.33, 0.27)", "distance_to_the_next_conduction_band_eV": 0.0, "hole_mass_mₑ": "over 50", "hole_masses_by_direction_mₑ": {"in the ab plane": "over 50", "along c": "over 50"}, "hole_density_of_states_mass_mₑ": 49, "effective_density_of_valence_states_at_300_K_per_cm3": 8.6e+21, "valence_top_at": "near k = (0.28, 0, 0.06)", "distance_to_the_next_valence_band_eV": 0.0}, "ground_state": {"method": "r²SCAN", "program": "dft", "energy_above_hull_meV_per_atom": 100, "magnetic_order": "none"}, "notes_on_the_results": {"notes": ["Holes, whose edge lies at a point near k = (0.28, 0, 0.06): 120 mₑ in the ab plane and 180 along c, with a harmonic mean of 130. Their density-of-states mass, with all bands and valleys, is 49.0 mₑ. At the edge's own wavevector, the next band lies 0.03 eV lower. Among the states within 0.1 eV of the edge, that vertical distance falls to zero.", "HSE06 puts the conduction bottom at A, so the electrons' masses may differ from these.", "HSE06 puts the valence top at A, so the holes' masses may differ from these.", "With spin–orbit coupling the valence top is at Γ, so the holes' masses may differ from these.", "The remaining notes are on the crystal's structure and ground state.", "The crystal lies 100 meV per atom above another structure of this formula, one from Alexandria in space group I-4."], "on_the_method": {"known_error": "We have no test on bands as narrow as its electrons' and holes', whose masses depend strongly on the functional, and whose real carriers often hop as small polarons."}}, "run_times": {"this_property": ["r²SCAN single point with band energies, 2 runs (12 atoms, 4×4×4 k-mesh): 7 s (bands at 2 k-points) and 15 s (bands at 38 k-points) on 4 vCPUs (AMD EPYC).", "r²SCAN single point with band energies, 4 runs (12 atoms, 4×4×4 k-mesh): from 8 s (bands at 223 k-points) to 15 s (bands at 320 k-points) on 16 vCPUs (AMD EPYC), summing to 46 s.", "BoltzTraP2, band interpolation and Boltzmann transport (12 atoms, 7 bands, 454 irreducible k-points): 6 s on 4 vCPUs (AMD EPYC).", "Together these used 14 vCPU-minutes."]}}